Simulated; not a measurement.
{"formula": "CuBeF5", "space_group": "C2/c", "property": "band gap", "method": {"name": "HSE06, without phonons or spin–orbit coupling", "program": "dft", "known_error": "In our tests on 44 magnetic insulators of 3d metals, HSE06 missed the measured gap, mostly an edge of absorption, by 0.7 eV on average, and was usually too wide."}, "notes": ["Excitations within a partly filled d shell can absorb light far below this gap.", "Coordinates of k are in the reciprocal axes of the conventional cell.", "The remaining notes are on the crystal's structure and ground state.", "r²SCAN can choose the wrong magnetic order, or give one to a crystal that really has none."], "structure": {"cell": {"a": 7.199, "b": 6.992, "c": 7.115, "beta": 119.79}, "sites": [["Cu", "4c", 0.25, 0.25, 0], ["Be", "4e", 0, 0.1327, 0.25], ["F", "4e", 0, 0.6701, 0.25], ["F", "8f", 0.1088, 0.2685, 0.1611], ["F", "8f", 0.1686, 0.0083, 0.4383]], "relaxed_in": "r²SCAN", "starting_structure": "a calculated one from the Alexandria database"}, "values": {"band_gap_eV": 3.9, "gap_type": "direct", "valence_top_at": "zone-boundary point k = (0, 0, 0.5)", "conduction_bottom_at": "zone-boundary point k = (0, 0, 0.5)", "least_direct_gap_eV": 3.9}, "ground_state": {"method": "r²SCAN", "program": "dft", "energy_above_hull_meV_per_atom": 30, "band_gap_eV": 2.02, "magnetic_order": "antiferromagnetic"}, "run_times": {"this_property": ["HSE06 single point with band energies (14 atoms, 45 k-points, bands at 5 k-points, spin-polarised): 32 s on 16 vCPUs (Intel Xeon)."]}}